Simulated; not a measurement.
{"material": "Cr(110) on NaF(110) (rock salt structure)", "family": "metal films on oxides and halides", "design": {"metal": "Cr(110)", "substrate": "NaF(110)"}, "interface": "Cr(110) on NaF(110) (rock salt structure)", "metal_structure": "bcc", "model": "A clean film on a clean face, at 0 K. It is strained to a common cell with at least six of its atoms to a layer, and never to a smaller one or a multiple of that, even where the two lattices match, so it usually meets the face at many different sites. The work of adhesion is the work to part them, or twice the metal's surface energy if that is less. The contact angle follows from it by the Young–Dupré equation.", "method": "r²SCAN+rVV10 with PAW at 450 eV, in our DFT code. The learned potential PET-MAD searched for the face's reconstruction and the film's placing, and DFT relaxed the lowest that it found, with the ceramic's lower half held and the film's outer layers rigid. There is no dipole correction. Each material's crystal and surface energy, and an insulator's band edges, were calculated once beforehand, and aren't among this design's timed runs.", "check_against_measurements": {"summary": "The work of adhesion was compared with published wetting, mostly read at second hand (Harding 1970, Ogino 1973, Li 1992, Gladkikh 2015, and others). Nearly all is of liquid drops, whose works were divided by 0.78, the median ratio of the liquids' measured tensions to the calculated surface energies. On 46 pairs, changes were 0.73 J/m² off, against 0.84 for predicting none, but changes of substrate alone were no better than predicting none, and Fe, Co and Ni on silica came out about 1 J/m² too low. So the least change is supported only for a change of metal. A single contact angle, fitted to all pairs, does better, at 0.60. Pairs that reacted in the laboratory were left out, though some are allowed here, such as Ti on MgO. The angle was not scored, and the height and the barrier are unchecked. Three pairs that were found later, on Y₂O₃ and BaTiO₃, were missed by 0.4 to 0.6 J/m², and leave those figures nearly as they are. Only 16 of the listed crystals were compared, so the rest are unchecked, as are films of Sb, Bi and compounds.", "properties": {"work of adhesion": {"bar": "missed, with an error in a change of 0.73 J/m² where at most 0.45 was allowed, and 73% of signs right where 80% were needed", "least_change_taken_as_resolved": "0.8 J/m²"}}, "failed": {"a work of adhesion's change between two substrates": "an error in a change of 0.68 J/m², against a bar of 0.45 and 0.60 for predicting no change"}}, "known_limit": "The work to part is the strained film's, while the metal's surface energy is the unstrained one. The contact angle, the cap on the work of adhesion and any interface energy therefore mix the two, and may be biased where the strain changes the film's area by over 5%, as it does in this cell. The size of that bias wasn't calculated.", "warnings": ["This method makes chromium far too magnetic, with 2.4 to 2.8 μB inside test films and a lattice constant of 2.945 Å in our DFT code, and 2.7 μB and 2.950 Å for the crystal in VASP, against a measured 0.62 μB and 2.884 Å (as quoted by Harris-Lee et al. 2021, arXiv:2103.02532). Held nonmagnetic, in cells of other strains, its surface energy was a quarter higher, and its work to part about 0.1 J/m² higher on three oxides and 1.0 higher on one nitride. So its values needn't be real chromium's.", "The pair was screened for reactions by a potential with no spin, which can miss this metal's."], "work_of_adhesion_J_per_m2": 0.91, "work_to_part_J_per_m2": 0.91, "work_to_part_before_sides_relax_J_per_m2": 1.31, "work_to_part_by_PET_MAD_J_per_m2": 0.74, "given_back_as_sides_relax_J_per_m2": {"film": 0.31, "ceramic": 0.08}, "contact_angle_degrees": 135, "metal_surface_energy_J_per_m2": 3.13, "ceramic_surface_energy_mean_of_both_faces_J_per_m2": 0.83, "first_layer_above_highest_ceramic_atom_angstrom": 2.18, "first_layer_to_nearest_ceramic_atom": {"Cr–F": {"least_angstrom": 2.11, "mean_angstrom": 2.87, "film_atoms": 8, "film_atoms_near_the_least": 4, "near_means_within_angstrom": 0.35}, "Cr–Na": {"least_angstrom": 2.8, "mean_angstrom": 3.14, "film_atoms": 8, "film_atoms_near_the_least": 4, "near_means_within_angstrom": 0.35}}, "in_the_top_angstrom_of_a_cell_of_the_bare_face": "1 F and 1 Na", "area_angstrom2": 44.3, "film_principal_strains": [-0.0496, -0.0496], "angle_as_laid_between_film_shortest_in_plane_bond_and_face_shortest_repeat_degrees": 0.0, "k_mesh": [5, 3, 1], "electron_barrier_with_HSE06_edges_eV": 2.42, "ceramic_HSE06_gap_on_its_mesh_eV": 8.73, "barrier_range_over_the_middle_atoms_eV": 0.16, "barrier_definition": "The bulk's HSE06 conduction edge, lined up on the electrostatic potential at the slab's middle atoms, less the slab's r²SCAN+rVV10 Fermi level. The range is the span of those atoms' line-ups. That span is between single sites of a thin, relaxed slab, and isn't the mean's error. In 173 test designs the innermost atoms alone moved the mean by at most about 0.25 eV.", "bulk_HSE06_and_r2SCAN_edges_seconds_on_16_CPUs": 4, "structure_relaxed_by_PET_MAD": {"cell_angstrom": [[3.232, 4.571, 0.0], [-6.464, 4.571, 0.0], [0.0, 0.0, 27.615]], "elements": ["F", "F", "F", "Na", "Na", "Na", "F", "F", "F", "Na", "Na", "Na", "F", "F", "F", "Na", "Na", "Na", "F", "F", "F", "Na", "Na", "Na", "F", "F", "F", "Na", "Na", "Na", "F", "F", "F", "Na", "Na", "Na", "Cr", "Cr", "Cr", "Cr", "Cr", "Cr", "Cr", "Cr", "Cr", "Cr", "Cr", "Cr", "Cr", "Cr", "Cr", "Cr", "Cr", "Cr", "Cr", "Cr", "Cr", "Cr", "Cr", "Cr", "Cr", "Cr", "Cr", "Cr", "Cr", "Cr", "Cr", "Cr"], "positions_angstrom": [[-3.232, 6.853, 5.5], [-0.0, 2.282, 5.5], [-0.0, 6.853, 5.5], [-3.231, 4.568, 5.534], [-3.231, 9.138, 5.534], [0.001, 4.568, 5.534], [-1.615, 4.569, 7.065], [-4.847, 4.569, 7.065], [1.616, 4.569, 7.065], [-1.616, 6.854, 7.053], [-4.848, 6.854, 7.053], [-1.616, 2.283, 7.053], [-3.232, 6.856, 8.72], [-0.0, 2.285, 8.72], [-3.232, 2.285, 8.72], [-3.232, 4.571, 8.72], [0.0, 0.0, 8.72], [-0.0, 4.571, 8.72], [-1.626, 4.582, 10.399], [-4.849, 4.575, 10.462], [1.622, 4.566, 10.397], [-1.62, 6.868, 10.283], [1.618, 2.28, 10.282], [-1.618, 2.29, 10.271], [-3.232, 6.864, 11.999], [0.001, 2.261, 11.934], [-0.0, 6.894, 11.933], [-3.206, 4.591, 12.033], [3.194, 4.566, 12.024], [-0.004, 4.577, 11.949], [-1.491, 4.582, 13.65], [-4.844, 4.586, 13.98], [1.479, 4.58, 13.65], [-1.57, 6.849, 13.469], [1.57, 2.308, 13.47], [-1.617, 2.29, 13.435], [-2.83, 9.24, 15.918], [-6.092, 11.421, 16.162], [-1.207, 11.495, 16.211], [-4.522, 13.712, 15.766], [-3.63, 11.467, 16.165], [-0.418, 9.073, 15.92], [-5.197, 9.175, 15.771], [-2.052, 6.826, 16.208], [-4.436, 10.281, 18.01], [-1.244, 8.047, 17.997], [-2.874, 12.62, 18.002], [0.422, 10.263, 18.004], [-2.009, 10.27, 17.995], [-5.283, 12.604, 18.014], [-3.676, 8.054, 18.008], [-6.845, 10.266, 17.999], [-2.841, 9.155, 20.033], [-6.073, 11.44, 20.033], [-1.225, 11.44, 20.033], [-4.457, 13.725, 20.033], [-3.649, 11.44, 20.033], [-0.417, 9.155, 20.033], [-5.265, 9.155, 20.033], [-2.033, 6.869, 20.033], [-4.457, 10.297, 22.115], [-1.225, 8.012, 22.115], [-2.841, 12.583, 22.115], [0.39, 10.297, 22.115], [-2.033, 10.297, 22.116], [-5.265, 12.583, 22.116], [-3.649, 8.012, 22.116], [-6.881, 10.297, 22.116]]}, "structure_relaxed_by_DFT": {"cell_angstrom": [[3.232, 4.571, 0.0], [-6.464, 4.571, 0.0], [0.0, 0.0, 27.615]], "elements": ["F", "F", "F", "Na", "Na", "Na", "F", "F", "F", "Na", "Na", "Na", "F", "F", "F", "Na", "Na", "Na", "F", "F", "F", "Na", "Na", "Na", "F", "F", "F", "Na", "Na", "Na", "F", "F", "F", "Na", "Na", "Na", "Cr", "Cr", "Cr", "Cr", "Cr", "Cr", "Cr", "Cr", "Cr", "Cr", "Cr", "Cr", "Cr", "Cr", "Cr", "Cr", "Cr", "Cr", "Cr", "Cr", "Cr", "Cr", "Cr", "Cr", "Cr", "Cr", "Cr", "Cr", "Cr", "Cr", "Cr", "Cr"], "positions_angstrom": [[-3.232, 6.853, 5.5], [-0.0, 2.282, 5.5], [-0.0, 6.853, 5.5], [-3.231, 4.568, 5.534], [-3.231, 9.138, 5.534], [0.001, 4.568, 5.534], [-1.615, 4.569, 7.065], [-4.847, 4.569, 7.065], [1.616, 4.569, 7.065], [-1.616, 6.854, 7.053], [-4.848, 6.854, 7.053], [-1.616, 2.283, 7.053], [-3.232, 6.856, 8.72], [0.0, 2.285, 8.72], [-3.232, 2.285, 8.72], [-3.232, 4.571, 8.72], [0.0, 0.0, 8.72], [0.0, 4.571, 8.72], [-1.624, 4.576, 10.357], [-4.848, 4.572, 10.396], [1.624, 4.568, 10.358], [-1.621, 6.863, 10.287], [1.62, 2.282, 10.287], [-1.616, 2.287, 10.279], [-3.232, 6.86, 11.917], [0.002, 2.268, 11.885], [-0.003, 6.879, 11.884], [-3.222, 4.582, 12.025], [3.222, 4.566, 12.028], [-0.001, 4.574, 11.939], [-1.53, 4.581, 13.582], [-4.844, 4.575, 13.805], [1.526, 4.569, 13.584], [-1.594, 6.866, 13.438], [1.593, 2.285, 13.439], [-1.616, 2.289, 13.406], [-2.814, 9.183, 15.917], [-6.081, 11.404, 16.149], [-1.207, 11.465, 16.208], [-4.478, 13.697, 15.67], [-3.632, 11.461, 16.151], [-0.438, 9.109, 15.905], [-5.234, 9.168, 15.67], [-2.045, 6.827, 16.207], [-4.443, 10.277, 18.172], [-1.227, 8.012, 18.198], [-2.854, 12.606, 18.178], [0.406, 10.265, 18.199], [-2.022, 10.283, 18.199], [-5.271, 12.59, 18.171], [-3.656, 8.03, 18.199], [-6.86, 10.26, 18.178], [-2.837, 9.148, 20.312], [-6.069, 11.433, 20.312], [-1.221, 11.433, 20.312], [-4.453, 13.718, 20.312], [-3.645, 11.433, 20.312], [-0.413, 9.148, 20.312], [-5.261, 9.148, 20.312], [-2.029, 6.863, 20.312], [-4.453, 10.29, 22.395], [-1.221, 8.005, 22.395], [-2.837, 12.576, 22.395], [0.395, 10.29, 22.395], [-2.029, 10.291, 22.395], [-5.261, 12.576, 22.395], [-3.645, 8.005, 22.395], [-6.877, 10.291, 22.395]]}, "notes_on_the_results": {"warnings": ["The ceramic's top, from which the height is taken, is at its highest F, and 0.29 Å above the bare face's. Of the atoms in its outer 1 Å, 1 of 3 F has risen by 0.30 Å. The rest have kept their heights within 0.1 Å."]}, "run_times": ["search of a film's placings with PET-MAD (68 atoms): 34 s on 16 vCPUs (AMD EPYC).", "r²SCAN+rVV10 relaxation of a slab in our DFT code, 6 runs (32 to 68 atoms): 21 to 952 s each on 16 vCPUs (AMD EPYC, Intel Xeon).", "r²SCAN+rVV10 levels of a slab in our DFT code (68 atoms): 102 s on 16 vCPUs (AMD EPYC)."]}